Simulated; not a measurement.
{"formula": "CsSmGeSe4", "space_group": "P2_12_12_1", "property": "the gap and the moments in a hybrid functional", "method": {"name": "a hybrid functional, starting from the crystal as relaxed in r²SCAN+rVV10", "program": "dft", "settings": {"hybrid": "r2SCAN0"}, "run_in": "r²SCAN0", "as_run": ["The DFT code calculated the crystal as relaxed in r²SCAN+rVV10, with no atom moved, in r²SCAN0, which has 25% exact exchange at every range, with the rest of exchange and correlation from r²SCAN."], "in_general": "Bands and any moments are made self-consistent in the hybrid from the ground state's magnetic order, with atoms held and without spin–orbit coupling. The less a crystal screens, the more exact exchange it needs. In our tests against 125 nonmagnetic solids' measured gaps, HSE06 was mostly nearer where PBE0 gave under 5 eV, which averaged 0.5 too wide. PBE0 was nearer above. Beyond 6.5 eV both fell short. The DFT code gives the levels and the moments, and our own scripts find the band edges among them.", "caveats": ["The 4f electrons of Sm are held in the core, so these bands lack their levels, some of which may really lie inside a gap.", "Our PAW files hold the 4f electrons of Sm in the core, as those of a trivalent ion, so its 4f moments and levels are left out unless a method treats that shell by name."]}, "notes": ["The DFT code calculated the crystal as relaxed in r²SCAN+rVV10, with no atom moved, in r²SCAN0, which has 25% exact exchange at every range, with the rest of exchange and correlation from r²SCAN.", "The 4f electrons of Sm are held in the core, so these bands lack their levels, some of which may really lie inside a gap."], "values": {"band_gap_by_r²SCAN0_in_eV": 3.47}, "structure": {"cell": {"a": 6.713, "b": 7.075, "c": 18.255}, "sites": [["Cs", "4a", -0.0012, 0.0085, 0.0304], ["Sm", "4a", 0.2066, 0.5165, 0.7265], ["Ge", "4a", 0.2113, 0.0186, 0.336], ["Se", "4a", 0.0541, 0.7385, 0.8568], ["Se", "4a", 0.0636, 0.5154, 0.0867], ["Se", "4a", 0.0953, 0.2574, 0.8498], ["Se", "4a", 0.1037, 0.0812, 0.2161]], "relaxed_in": "r²SCAN+rVV10", "starting_structure": "a measured one from the Crystallography Open Database"}, "notes_on_the_results": {"notes": ["Band gap (r²SCAN0): 3.47 eV, indirect, from Γ to the zone-boundary point k = (0.5, 0, 0). The least direct gap is 3.54 eV, at Γ. r²SCAN+rVV10's own gap is 2.05 eV, and its least direct gap is 2.10 eV. Here k is in the reciprocal axes of the conventional cell."]}, "run_times": {"this_calculation": ["r²SCAN0 single point with band energies (28 atoms, 12 k-points, bands at 7 k-points): 7.3 min on 32 vCPUs (AMD EPYC)."]}}